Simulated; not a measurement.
{"molecule": "Ir(acac)(CO)2", "what": "How (acetylacetonato)dicarbonyliridium ionises, takes up an electron and breaks into ions, in the gas", "formula": "C7H7IrO4", "ligands": {"acac": "acetylacetonato", "CO": "carbonyl"}, "about": "Each species is calculated as one molecule in vacuum, in its lowest form found. Molecules are chosen to fill series, and some have never been made.", "series": ["The ions of M(acac)(CO)2, in the gas", "The ions of Ir(CO)2X, in the gas", "The ions of Ir(acac)(CO)ₙ, in the gas", "Ions by the loss of acac from M(acac)(CO)2, in the gas", "Ions by the loss of X from Ir(CO)2X, in the gas", "Ions by the loss of acac from Ir(acac)(CO)ₙ, in the gas", "Ions by the loss of CO from M(acac)(CO)2, in the gas", "Ions by the loss of CO from Ir(CO)2X, in the gas"], "method": {"program": "PySCF 2.15.1, with density fitting. Our own code converges most of its orbitals, by direct minimisation, moves the atoms, and does some of its sums in a faster order.", "structures": "Relaxed in ωB97X-D3(BJ) and def2-TZVP (def2-SVP on C and H past 12 atoms), with core potentials beyond Kr, and with diffuse s and p functions for an anion. Differences of its forces gave the harmonic vibrations. Hirshfeld's charges and spins rest on spherical, spin-restricted Hartree–Fock atoms in their ground configurations, with fractional fillings.", "search": "A neutral's shapes, conformers and spins were searched with the learned potential OrbMol-v2, and then with DFT. Each ion was relaxed in its likely spins, first in def2-SVP, from the neutral's structure, from forms that the potential proposed and, with up to 8 atoms, from stretched and bent ones. It's the lowest form that any start reached, even if its bonds changed. Other isomers weren't searched for, and may lie lower.", "energies": "Differences of single points on those structures, with all electrons and scalar relativity (X2C), in x2c-TZVPPall with diffuse s, p and d functions (on H, x2c-TZVPall with a diffuse s). Each electronic state is the lowest found in ωB97X-D3(BJ), and the other methods start from it. Open shells are unrestricted, and so is a singlet where that was found to lower it. The main method is ωB97M-V, whose VV10 term is added after convergence, and B2GP-PLYP is a double hybrid. Each species has the spin that is lowest in ωB97M-V, unless all three other functionals put another lower. PBE0, and r²SCAN more so, tend to spread a hole or an extra electron too widely, which makes such ions too stable. An anion counts only if it holds its electron, in ωB97M-V and at its own structure, since the energy of one that doesn't depends on the basis.", "shared_terms": "Every method's value includes the same spin–orbit shift, from two-component X2C with Boettger's screening, in a split-valence basis, with 30% exact and 70% non-collinear Slater exchange, whose spin part is scaled where a transition metal's spin would otherwise change. In tests that scaling itself lowered a state by up to 0.14 eV (2% of an ionisation energy), and which states had it isn't recorded. The shift can also miss much of a degenerate level's lowering, which matters most in small radicals of heavy metals. Adiabatic values and thresholds are for 0 K, with the same unscaled zero-point energies. Vertical ones have none. An affinity is positive where the anion lies below the neutral.", "neutrals_whose_search_was_refined_in_PBE0-D3(BJ)_in_dft": ["Ir(acac)(CO)2", "Ir(CO)2", "acac", "Ir(acac)(CO)", "CO"]}, "checks_against_measurements": ["On 24 measured vertical ionisation energies of transition metals' compounds (d⁰ and d¹⁰ halides and oxides, metallocenes and two carbonyls), ωB97M-V is off by a mean of 0.22 eV (2.3%), which passes the limit of 5% that was set beforehand, as do its trends. It had no case like this one, so this counts as unchecked.", "On 23 measured adiabatic ionisation energies of transition metals' compounds (small oxides, carbonyls, Cp compounds and three monofluorides), ωB97M-V is off by a mean of 0.22 eV (2.9%), which passes the limit of 5% that was set beforehand, as do its trends. It had no case like this one, so this counts as unchecked.", "On 36 measured adiabatic electron affinities of transition metals' compounds (mostly oxides and carbonyls, with only two halides), ωB97M-V is off by a mean of 0.20 eV (9.8%), which passes the limit of 12% that was set beforehand, as do its trends. It had no case like this one, so this counts as unchecked.", "On 14 measured vertical detachment energies (two thirds of them of metal halides' closed-shell anions), ωB97M-V is off by a mean of 0.13 eV (2.7%), but that is too few to judge. It gave no value for 1 more. Its mean signed error is -2.0%, and its largest is 0.22 eV. Its differences between related molecules are 17% off, and 5 of the 5 that are clearly not zero have the right sign. The other methods' mean errors are PBE0-D3(BJ) 11.1% on 14, r²SCAN-D4 15.0% on 14, B2GP-PLYP-D3(BJ) 5.4% on 14, CCSD(T) 1.2% on 14.", "On 16 measured thresholds of dissociative ionisation (of halomethanes, three hydrides and three carbonyls), ωB97M-V is off by a mean of 0.25 eV (2.1%), which passes the limit of 3% that was set beforehand, as do its trends. It had no case like this one, so this counts as unchecked.", "Vertical affinities and the other thresholds have no check of their own."], "check_of_the_search": "120 of these molecules, of up to 25 atoms, were drawn at random and calculated again from other starts, with twice the search. Of 63 main-group ones, 59 kept their ionisation energies and adiabatic affinity within 0.05 eV (about 0.5% of an ionisation energy), and in 1 a value changed by over 0.2 eV or only one search found the ion. Of 57 with a transition metal, 54 kept their ionisation energies and adiabatic affinity within 0.05 eV (about 0.5% of an ionisation energy), and in none a value changed by over 0.2 eV or only one search found the ion.", "check_in_a_second_code": "Psi4 1.11 repeated ωB97M-V's single points for 56 small molecules drawn at random, from its own first guess and with no search for the electronic state. Of 99 adiabatic ionisation energies and affinities, 88 agree within 0.02 eV (about 0.2% of an ionisation energy, or 1% of an affinity), and 9 differ by over 0.1 eV. In 8 of those Psi4's total energies are the higher, as they would be if it stopped in a higher state. The median difference is 0.3 meV. ", "doubts": ["Some of these results are doubtful; see the notes after them."], "ionisation": {"vertical_ionisation_energy": {"eV": {"ωB97M-V": 8.16, "PBE0-D3(BJ)": 8.2, "r²SCAN-D4": 8.16, "B2GP-PLYP-D3(BJ)": 8.48}, "agreement": "They agree on its sign, and span 0.32 eV (4% of ωB97M-V's).", "of_which_eV": {"spin–orbit": -0.18}}, "adiabatic_ionisation_energy": {"eV": {"ωB97M-V": 7.9, "PBE0-D3(BJ)": 8.03, "r²SCAN-D4": 8.13, "B2GP-PLYP-D3(BJ)": 8.32}, "agreement": "They agree on its sign, and span 0.42 eV (5% of ωB97M-V's).", "of_which_eV": {"zero-point": -0.01, "spin–orbit": -0.18}}, "the_ion's_relaxation_from_the_neutral's_structure_in_ωB97M-V_eV": -0.25, "the_orbital_that_is_emptied_in_ωB97M-V": {"percent_on": {"Ir 5d": 77, "Ir 6s": 19}, "rms_radius_Å": 1.2, "without_that_electron_it_is_a": "doublet"}}, "attachment": {"vertical_electron_affinity": {"eV": {"ωB97M-V": 0.12, "PBE0-D3(BJ)": 0.31, "r²SCAN-D4": 0.38, "B2GP-PLYP-D3(BJ)": 0.16}, "agreement": "They agree on its sign, and span 0.26 eV (217% of ωB97M-V's).", "of_which_eV": {"spin–orbit": 0.01}}, "adiabatic_electron_affinity": {"eV": {"ωB97M-V": 0.44, "PBE0-D3(BJ)": 0.62, "r²SCAN-D4": 0.75, "B2GP-PLYP-D3(BJ)": 0.51}, "agreement": "They agree on its sign, and span 0.31 eV (70% of ωB97M-V's).", "of_which_eV": {"zero-point": 0.1, "spin–orbit": 0.01}}, "anion's_vertical_detachment_energy": {"eV": {"ωB97M-V": 0.69, "PBE0-D3(BJ)": 0.85, "r²SCAN-D4": 0.89, "B2GP-PLYP-D3(BJ)": 0.69}, "agreement": "They agree on its sign, and span 0.20 eV (29% of ωB97M-V's).", "of_which_eV": {"spin–orbit": 0.01}}, "the_ion's_relaxation_from_the_neutral's_structure_in_ωB97M-V_eV": -0.21, "the_extra_electron's_orbital_in_the_relaxed_anion_in_ωB97M-V": {"percent_on": {"C 2p": 62, "O 2p": 23, "H 1s": 9, "beyond the free atoms' filled and partly filled shells": 5}, "rms_radius_Å": 2.1, "without_that_electron_it_is_a": "singlet"}}, "breaking": {"a_threshold_is": "The least energy that an electron has to bring, for two parts at rest in their lowest forms. An ion can appear later than that, since no barrier or rate of breaking is calculated, and attachment happens only at the molecule's resonances, which aren't calculated either. A negative threshold means that the step gives out energy. To break a bond into neutrals or an ion pair, an electron usually has to excite the molecule first, which can take several eV more than the energy given. Only the breaks that are listed were calculated, and another, such as one within a ligand or the loss of H2 or HX, may need less.", "breaks": [{"parts": [{"species": "Ir(CO)2", "name": "dicarbonyliridium", "spins": {"Ir(CO)2": "doublet", "Ir(CO)2⁺": "singlet", "Ir(CO)2⁻": "singlet"}, "in_ωB97M-V_eV": {"adiabatic ionisation energy": 8.48, "adiabatic electron affinity": 1.62}}, {"species": "acac", "name": "the neutral radical of the acetylacetonato ligand", "spins": {"acac": "doublet", "acac⁺": "singlet", "acac⁻": "singlet"}, "in_ωB97M-V_eV": {"adiabatic ionisation energy, to acac⁺ (rearranged)": 8.28, "adiabatic electron affinity": 2.71}, "notes": ["acac⁺ has 1 new O–C contact at a bonding distance (1.54 Å).", "In the search's def2-SVP, the lowest form with the neutral's bonds is a triplet 1.3 eV higher, which may not be a minimum."]}], "thresholds": [{"bond dissociation energy at 0 K": "Ir(acac)(CO)2 → Ir(CO)2 + acac", "eV": {"ωB97M-V": 4.36, "PBE0-D3(BJ)": 4.52, "r²SCAN-D4": 4.69, "B2GP-PLYP-D3(BJ)": 4.78}, "agreement": "They agree on its sign, and span 0.42 eV (10% of ωB97M-V's).", "of_which_eV": {"zero-point": -0.17, "spin–orbit": -0.27}}, {"dissociative ionisation": "e⁻ + Ir(acac)(CO)2 → Ir(CO)2⁺ + acac + 2 e⁻", "eV": {"ωB97M-V": 12.84, "PBE0-D3(BJ)": 12.97, "r²SCAN-D4": 13.2, "B2GP-PLYP-D3(BJ)": 13.3}, "agreement": "They agree on its sign, and span 0.46 eV (4% of ωB97M-V's).", "of_which_eV": {"zero-point": -0.14, "spin–orbit": 0.0}, "dissociation_energy_of_Ir(acac)(CO)2⁺_into_these_in_ωB97M-V_eV": 4.94}, {"dissociative ionisation": "e⁻ + Ir(acac)(CO)2 → Ir(CO)2 + acac⁺ (rearranged) + 2 e⁻", "eV": {"ωB97M-V": 12.64, "PBE0-D3(BJ)": 12.89, "r²SCAN-D4": 13.12, "B2GP-PLYP-D3(BJ)": 13.09}, "agreement": "They agree on its sign, and span 0.48 eV (4% of ωB97M-V's).", "of_which_eV": {"zero-point": -0.15, "spin–orbit": -0.27}, "dissociation_energy_of_Ir(acac)(CO)2⁺_into_these_in_ωB97M-V_eV": 4.74}, {"dissociative attachment": "e⁻ + Ir(acac)(CO)2 → Ir(CO)2⁻ + acac", "eV": {"ωB97M-V": 2.74, "PBE0-D3(BJ)": 2.48, "r²SCAN-D4": 2.44, "B2GP-PLYP-D3(BJ)": 2.41}, "agreement": "They agree on its sign, and span 0.33 eV (12% of ωB97M-V's).", "of_which_eV": {"zero-point": -0.18, "spin–orbit": 0.01}, "dissociation_energy_of_Ir(acac)(CO)2⁻_into_these_in_ωB97M-V_eV": 3.18}, {"dissociative attachment": "e⁻ + Ir(acac)(CO)2 → Ir(CO)2 + acac⁻", "eV": {"ωB97M-V": 1.65, "PBE0-D3(BJ)": 1.83, "r²SCAN-D4": 1.99, "B2GP-PLYP-D3(BJ)": 1.97}, "agreement": "They agree on its sign, and span 0.34 eV (21% of ωB97M-V's).", "of_which_eV": {"zero-point": -0.16, "spin–orbit": -0.27}, "dissociation_energy_of_Ir(acac)(CO)2⁻_into_these_in_ωB97M-V_eV": 2.09}, {"ion pair": "e⁻ + Ir(acac)(CO)2 → Ir(CO)2⁺ + acac⁻ + e⁻", "eV": {"ωB97M-V": 10.13, "PBE0-D3(BJ)": 10.29, "r²SCAN-D4": 10.5, "B2GP-PLYP-D3(BJ)": 10.49}, "agreement": "They agree on its sign, and span 0.37 eV (4% of ωB97M-V's).", "of_which_eV": {"zero-point": -0.13, "spin–orbit": 0.0}}]}, {"parts": [{"species": "Ir(acac)(CO)", "name": "(acetylacetonato)(carbonyl)iridium", "spins": {"Ir(acac)(CO)": "singlet", "Ir(acac)(CO)⁺": "doublet", "Ir(acac)(CO)⁻": "doublet"}, "in_ωB97M-V_eV": {"adiabatic ionisation energy": 7.34, "adiabatic electron affinity": 1.57}}, {"species": "CO", "name": "carbon monoxide", "spins": {"CO": "singlet", "CO⁺": "doublet"}, "in_ωB97M-V_eV": {"adiabatic ionisation energy": 14.21}, "notes": ["No form of CO⁻ was found that holds its electron and lies less than 1 eV above CO, in ωB97X-D3(BJ) and without zero-point energy."]}], "thresholds": [{"bond dissociation energy at 0 K": "Ir(acac)(CO)2 → Ir(acac)(CO) + CO", "eV": {"ωB97M-V": 2.82, "PBE0-D3(BJ)": 3.12, "r²SCAN-D4": 3.22, "B2GP-PLYP-D3(BJ)": 3.17}, "agreement": "They agree on its sign, and span 0.40 eV (14% of ωB97M-V's).", "of_which_eV": {"zero-point": -0.1, "spin–orbit": -0.09}}, {"dissociative ionisation": "e⁻ + Ir(acac)(CO)2 → Ir(acac)(CO)⁺ + CO + 2 e⁻", "eV": {"ωB97M-V": 10.15, "PBE0-D3(BJ)": 10.53, "r²SCAN-D4": 10.71, "B2GP-PLYP-D3(BJ)": 10.81}, "agreement": "They agree on its sign, and span 0.66 eV (7% of ωB97M-V's).", "of_which_eV": {"zero-point": -0.11, "spin–orbit": -0.29}, "dissociation_energy_of_Ir(acac)(CO)2⁺_into_these_in_ωB97M-V_eV": 2.25}, {"dissociative ionisation": "e⁻ + Ir(acac)(CO)2 → Ir(acac)(CO) + CO⁺ + 2 e⁻", "eV": {"ωB97M-V": 17.03, "PBE0-D3(BJ)": 17.1, "r²SCAN-D4": 17.06, "B2GP-PLYP-D3(BJ)": 17.2}, "agreement": "They agree on its sign, and span 0.17 eV (1% of ωB97M-V's).", "of_which_eV": {"zero-point": -0.1, "spin–orbit": -0.09}, "dissociation_energy_of_Ir(acac)(CO)2⁺_into_these_in_ωB97M-V_eV": 9.13}, {"dissociative attachment": "e⁻ + Ir(acac)(CO)2 → Ir(acac)(CO)⁻ + CO", "eV": {"ωB97M-V": 1.25, "PBE0-D3(BJ)": 1.54, "r²SCAN-D4": 1.54, "B2GP-PLYP-D3(BJ)": 1.42}, "agreement": "They agree on its sign, and span 0.29 eV (23% of ωB97M-V's).", "of_which_eV": {"zero-point": -0.18, "spin–orbit": -0.07}, "dissociation_energy_of_Ir(acac)(CO)2⁻_into_these_in_ωB97M-V_eV": 1.69}, {"ion pair": "e⁻ + Ir(acac)(CO)2 → Ir(acac)(CO)⁻ + CO⁺ + e⁻", "eV": {"ωB97M-V": 15.46, "PBE0-D3(BJ)": 15.51, "r²SCAN-D4": 15.38, "B2GP-PLYP-D3(BJ)": 15.44}, "agreement": "They agree on its sign, and span 0.13 eV (1% of ωB97M-V's).", "of_which_eV": {"zero-point": -0.17, "spin–orbit": -0.07}}]}], "notes": ["In ωB97M-V the lowest dissociative ionisation here is e⁻ + Ir(acac)(CO)2 → Ir(acac)(CO)⁺ + CO + 2 e⁻, at 10.15 eV. It's the lowest in the other methods too.", "In ωB97M-V the lowest dissociative attachment here is e⁻ + Ir(acac)(CO)2 → Ir(acac)(CO)⁻ + CO, at 1.25 eV. It's the lowest in the other methods too."]}, "structures": [{"species": "Ir(acac)(CO)2", "spin": "singlet", "in_ωB97X-D3(BJ)": {"parts": [{"part": "Ir", "count": 1, "Hirshfeld_charge_e": 0.09}, {"part": "acac", "count": 1, "distances_Å": {"Ir–O": [2.041, 2.041]}, "Hirshfeld_charge_e": -0.1}, {"part": "CO", "count": 2, "distances_Å": {"Ir–C": 1.847}, "Hirshfeld_charge_e": 0.01}], "angles_degrees": {"C–Ir–C": [90], "C–Ir–O": [91, 179], "O–Ir–O": [88]}, "zero_point_energy_eV": 3.593, "atoms_Å": "Ir 0.000 0.000 0.000; C 2.972 -2.808 -1.455; C 2.184 -1.526 -1.373; O 1.287 -1.515 -0.465; C 2.469 -0.472 -2.254; C 1.804 0.763 -2.269; C 2.202 1.819 -3.268; O 0.852 1.105 -1.490; H 3.732 -2.783 -2.247; H 3.457 -2.993 -0.485; H 2.278 -3.643 -1.638; H 3.266 -0.624 -2.981; H 2.503 2.728 -2.725; H 1.326 2.079 -3.881; H 3.023 1.492 -3.919; C -0.755 -1.025 1.339; O -1.212 -1.675 2.163; C -1.149 1.390 0.402; O -1.851 2.262 0.639"}}, {"species": "Ir(acac)(CO)2⁺", "spin": "doublet", "⟨S²⟩_in_ωB97M-V": 0.75, "spins_relaxed": ["doublet", "quartet"], "starts_relaxed": {"by the learned potential": 26, "by DFT": 3}, "in_ωB97X-D3(BJ)": {"parts": [{"part": "Ir", "count": 1, "Hirshfeld_charge_e": 0.47, "Hirshfeld_spin": 0.97}, {"part": "acac", "count": 1, "distances_Å": {"Ir–O": [1.996, 1.996]}, "Hirshfeld_charge_e": 0.13, "Hirshfeld_spin": 0.02}, {"part": "CO", "count": 2, "distances_Å": {"Ir–C": 1.933}, "Hirshfeld_charge_e": 0.2, "Hirshfeld_spin": 0.0}], "angles_degrees": {"C–Ir–C": [93], "C–Ir–O": [88, 179], "O–Ir–O": [91]}, "zero_point_energy_eV": 3.584, "atoms_Å": "Ir 0.000 0.000 0.000; C 2.922 -2.801 -1.413; C 2.151 -1.520 -1.345; O 1.240 -1.505 -0.425; C 2.426 -0.464 -2.219; C 1.769 0.770 -2.241; C 2.149 1.830 -3.228; O 0.806 1.113 -1.447; H 3.682 -2.784 -2.204; H 3.406 -2.981 -0.441; H 2.224 -3.634 -1.589; H 3.222 -0.616 -2.947; H 2.438 2.742 -2.684; H 1.270 2.080 -3.842; H 2.972 1.512 -3.878; C -0.754 -1.114 1.388; O -1.166 -1.796 2.184; C -1.179 1.482 0.385; O -1.847 2.368 0.580"}}, {"species": "Ir(acac)(CO)2⁻", "spin": "doublet", "⟨S²⟩_in_ωB97M-V": 0.78, "starts_relaxed": {"by the learned potential": 22, "by DFT": 2}, "in_ωB97X-D3(BJ)": {"parts": [{"part": "Ir", "count": 1, "Hirshfeld_charge_e": 0.12, "Hirshfeld_spin": 0.01}, {"part": "acac", "count": 1, "distances_Å": {"Ir–O": [2.019, 2.019]}, "Hirshfeld_charge_e": -0.87, "Hirshfeld_spin": 0.97}, {"part": "CO", "count": 2, "distances_Å": {"Ir–C": 1.835}, "Hirshfeld_charge_e": -0.12, "Hirshfeld_spin": 0.01}], "angles_degrees": {"C–Ir–C": [91], "C–Ir–O": [89, 180], "O–Ir–O": [90]}, "zero_point_energy_eV": 3.491, "atoms_Å": "Ir 0.000 0.000 0.000; C 3.007 -2.792 -1.371; C 2.186 -1.531 -1.380; O 1.145 -1.575 -0.535; C 2.501 -0.440 -2.194; C 1.805 0.769 -2.276; C 2.229 1.880 -3.197; O 0.710 1.067 -1.560; H 3.843 -2.738 -2.087; H 3.422 -2.987 -0.363; H 2.383 -3.670 -1.628; H 3.386 -0.542 -2.832; H 2.459 2.801 -2.627; H 1.415 2.141 -3.901; H 3.119 1.604 -3.785; C -0.642 -0.982 1.411; O -1.033 -1.604 2.305; C -1.041 1.435 0.472; O -1.686 2.349 0.770"}}], "notes_on_the_results": {"doubts": ["ωB97M-V lies 0.38 eV outside the other functionals' range for e⁻ + Ir(acac)(CO)2 → Ir(acac)(CO)⁺ + CO + 2 e⁻ (and over 0.3 eV for 1 more threshold), so the main value is unsure. In smaller compounds of transition metals where it did so, CCSD(T) usually lay towards the others.", "The triplet of Ir(CO)2⁺ lies too close to its singlet to be sure of its spin."]}, "run_times": ["ωB97X-D3(BJ) relaxations of a neutral species, with its vibrations, and its single points in four functionals and with spin–orbit coupling, and its ions at that structure, its Hartree–Fock orbitals and its dipole in small fields, in PySCF, 2 runs (17 to 19 atoms): 1,175 to 1,571 s each on 16 vCPUs (AMD EPYC, Intel Xeon).", "search over the ions' shapes, conformers and spins, with the learned potential OrbMol-v2, 4 runs (5 to 19 atoms): 35 to 151 s each on 4 vCPUs (AMD EPYC, Intel Xeon).", "ωB97X-D3(BJ) relaxations of a cation, with its vibrations, and its single points in four functionals and with spin–orbit coupling, in PySCF, 2 runs (17 to 19 atoms): 1,541 to 1,678 s each on 16 vCPUs (AMD EPYC).", "ωB97X-D3(BJ) relaxations of an anion, with its vibrations, and its single points in four functionals and with spin–orbit coupling, in PySCF, 2 runs (17 to 19 atoms): 1,607 to 2,466 s each on 16 vCPUs (AMD EPYC, Intel Xeon).", "ωB97X-D3(BJ) relaxations of a neutral species, with its vibrations, and its single points in four functionals and with spin–orbit coupling, and its ions at that structure, its Hartree–Fock orbitals and its dipole in small fields, in PySCF, 2 runs (2 to 5 atoms): 21 to 746 s each on 4 vCPUs (AMD EPYC).", "ωB97X-D3(BJ) relaxations of a cation, with its vibrations, and its single points in four functionals and with spin–orbit coupling, in PySCF, 2 runs (2 to 5 atoms): 26 to 709 s each on 4 vCPUs (AMD EPYC).", "ωB97X-D3(BJ) relaxations of an anion, with its vibrations, and its single points in four functionals and with spin–orbit coupling, in PySCF (5 atoms): 596 s on 4 vCPUs (AMD EPYC).", "ωB97X-D3(BJ) relaxations of a neutral species, with its vibrations, and its single points in four functionals and with spin–orbit coupling, and its ions at that structure, its Hartree–Fock orbitals and its dipole in small fields, in PySCF (14 atoms): 653 s on 8 vCPUs (AMD EPYC).", "ωB97X-D3(BJ) relaxations of a cation, with its vibrations, and its single points in four functionals and with spin–orbit coupling, in PySCF (14 atoms): 431 s on 8 vCPUs (AMD EPYC).", "ωB97X-D3(BJ) relaxations of an anion, with its vibrations, and its single points in four functionals and with spin–orbit coupling, in PySCF (14 atoms): 517 s on 8 vCPUs (Intel Xeon).", "ωB97X-D3(BJ) relaxations of an anion, in PySCF (2 atoms): 14 s on 4 vCPUs (AMD EPYC)."]}